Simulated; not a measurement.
{"formula": "C26H42Si2", "space_group": "P-1", "property": "Bader charges", "method": {"name": "r²SCAN+rVV10, with Bader's analysis of an all-electron density by linearised augmented plane waves (LAPW), on the structure that was relaxed by PAW", "program": "dft", "known_error": "We give no figure for the error by LAPW, which is used since the crystal has a C–C bond under 1.3 Å. How the electrons of a short C–C bond, triple or double, are divided between its two carbons is sensitive to the method and the basis, so those carbons' own charges are less sure than an element's mean."}, "notes": ["Sites are numbered by element in the order of the structure's list, and are given only where an element's atoms differ by 0.05 e or more.", "A Bader charge is not an oxidation state: in a salt it's usually smaller, and in an alloy it also counts how the atoms share the space.", "Our own script averages the atoms' charges, and gives any maximum of the density on a bond between two like atoms of a non-metal or metalloid to those atoms.", "The remaining notes are on the crystal's structure and ground state.", "In a crystal of molecules, the gap in r²SCAN+rVV10 was typically 35 to 45% narrower than by G₀W₀ in our tests."], "structure": {"cell": {"a": 7.101, "b": 8.608, "c": 11.03, "alpha": 104.39, "beta": 100.37, "gamma": 98.17}, "sites": [["Si", "2i", 0.1344, 0.1353, 0.2911], ["C", "2i", 0.0535, 0.7524, 0.5023], ["C", "2i", 0.057, 0.0497, 0.7825], ["C", "2i", 0.0757, 0.2838, 0.196], ["C", "2i", 0.126, 0.672, 0.8057], ["C", "2i", 0.1364, 0.1996, 0.4682], ["C", "2i", 0.1784, 0.1752, 0.8398], ["C", "2i", 0.2352, 0.4382, 0.2352], ["C", "2i", 0.3133, 0.3327, 0.5468], ["C", "2i", 0.3122, 0.3097, 0.9045], ["C", "2i", 0.3703, 0.0698, 0.2657], ["C", "2i", 0.3796, 0.0291, 0.1242], ["C", "2i", 0.4021, 0.9244, 0.318], ["C", "2i", 0.435, 0.4329, 0.9663], ["H", "2i", 0.0543, 0.7391, 0.4011], ["H", "2i", 0.0697, 0.6355, 0.5209], ["H", "2i", 0.0758, 0.2152, 0.0975], ["H", "2i", 0.131, 0.5916, 0.7131], ["H", "2i", 0.1512, 0.0885, 0.4982], ["H", "2i", 0.1604, 0.6065, 0.8775], ["H", "2i", 0.1826, 0.8431, 0.5606], ["H", "2i", 0.2068, 0.5132, 0.1696], ["H", "2i", 0.2418, 0.7799, 0.8288], ["H", "2i", 0.2393, 0.5135, 0.3316], ["H", "2i", 0.2557, 0.9335, 0.0647], ["H", "2i", 0.3079, 0.4482, 0.5229], ["H", "2i", 0.2966, 0.8142, 0.2596], ["H", "2i", 0.3178, 0.3565, 0.6496], ["H", "2i", 0.379, 0.1352, 0.0868], ["H", "2i", 0.3807, 0.4109, 0.2339], ["H", "2i", 0.3858, 0.944, 0.4169], ["H", "2i", 0.4513, 0.2982, 0.5315], ["H", "2i", 0.4879, 0.175, 0.3198], ["H", "2i", 0.452, 0.1011, 0.6853], ["H", "2i", 0.5124, 0.9834, 0.1108]], "relaxed_in": "r²SCAN+rVV10", "starting_structure": "a measured one from the Crystallography Open Database"}, "values": {"mean_charges_e": {"Si": 2.9, "C": -0.2, "H": -0.01}, "charges_of_unlike_sites_e": {"C1": 0.03, "C2": -0.39, "C3": -0.67, "C4": 0.03, "C5": -0.66, "C6": -0.37, "C7": 0.03, "C8": 0.03, "C9": -0.06, "C10": -0.66, "C11": 0.03, "C12": 0.03, "C13": -0.02}, "mean_basin_volumes_Å3": {"Si": 4.6, "C": 11.7, "H": 7.1}}, "ground_state": {"method": "r²SCAN+rVV10", "program": "dft", "energy_above_hull_meV_per_atom": 172, "magnetic_order": "none"}, "notes_on_the_results": {"notes": ["The basins leave out 3% of the cell, where the density is under 0.001 electrons per bohr³.", "The remaining notes are on the crystal's structure and ground state.", "Its volume ends 7% smaller than in the measured structure from which it began. The calculation leaves out thermal and zero-point expansion."]}, "run_times": {"this_property": ["r²SCAN+rVV10 all-electron LAPW single point with Bader charges (70 atoms, 72 k-points): 9.7 min on 16 vCPUs (Intel Xeon)."]}}